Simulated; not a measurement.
{"formula": "BiTaO4", "space_group": "Pnna", "property": "point defect", "of": {"defect": "Sn on Bi's site"}, "method": {"name": "HSE06 supercell at one k-point, with the atoms held where r²SCAN left them after a search in PBEsol, and corrected for its size", "program": "VASP 6.6.1, with our DFT code for the band gap and the permittivities, and pydefect 0.10.1 for the correction", "known_error": "Twenty donors' levels were 0.13 eV from measured ones on average, but the eight deeper than 0.1 eV were 0.3 off and the worst 1.2."}, "notes": ["Charges from +1 to −1 were calculated, in a supercell of 96 atoms whose images lie 11.3 Å apart. There, at one mean-value k-point, away from Γ, VASP relaxed nine defect structures with PBEsol, and then, with r²SCAN, the best at each charge that the defect held. A relaxation stops, often at its first step in the second functional, once it is predicted to gain under 4 meV more in the first or 8 meV in the second, and that gain is counted. One that runs out of steps may have up to 50 meV left. The size correction (after Kumagai and Oba) uses a static permittivity of 30 to 112 by axis.", "Only the nearest neighbours are listed, so longer bonds may be left out.", "In such a compound of Bi and Ta, HSE06's gap may be too wide as well as too narrow, and the levels' depths err with it.", "The remaining notes are on the crystal's structure and ground state.", "With spin–orbit coupling a gap in r²SCAN is usually too narrow, so it needn't be nearer the real one than the gap without."], "structure": {"cell": {"a": 5.66, "b": 11.801, "c": 4.985}, "sites": [["Bi", "4c", 0.25, 0, 0.2209], ["Ta", "4d", 0.6361, 0.25, 0.25], ["O", "8e", 0.0849, 0.0977, 0.9123], ["O", "8e", 0.1435, 0.6959, 0.0058]], "relaxed_in": "r²SCAN", "starting_structure": "a measured one from the Crystallography Open Database"}, "values": {"host_band_gap_eV": 4.45, "stable_charges": [1, -1], "further_charges_may_be_stable": true, "transition_levels": [{"charges": "+1/-1", "above_valence_band_eV": 1.93, "below_conduction_band_eV": 2.52}]}, "ground_state": {"method": "r²SCAN", "program": "our DFT code", "energy_above_hull_meV_per_atom": 0, "magnetic_order": "none"}, "notes_on_the_results": {"notes": ["VASP then ran HSE06 on three of the defect's structures and on the perfect cell, with the atoms held. Those are the states that were stable in r²SCAN or might become so, and the hybrid hasn't tested any other charge. The valence-band top is the perfect cell's highest level, moved by r²SCAN's step from its k-point to the true top, and the gap of 4.5 eV is HSE06's by our DFT code. These values leave out spin–orbit coupling, which narrows the ground state's gap by 0.27 eV.", "As the Fermi level rises through the gap, the defect's charge goes from +1 to −1. (+1/−1) lies 1.93 eV above the valence-band top and 2.52 eV below the conduction-band bottom. It takes more than one electron at once, but there the charge 0 lies 0.08 eV higher, so near that a negative U isn't shown.", "Counting from the valence-band top, the study from r²SCAN's energies, in the same gap, has (+1/−1) at 1.97 eV.", "At a charge of −1, it has 4 O at 2.15 to 2.34 Å, where Bi had 4 O at 2.14 to 2.32 Å. At a charge of +1, it has 6 O at 2.05 to 2.27 Å, where Bi had 4 O at 2.14 to 2.32 Å.", "The remaining notes are on the crystal's structure and ground state.", "Without spin–orbit coupling, a wide gap in r²SCAN of an oxide of Bi is typically within about 10% of the measured edge of absorption."]}, "run_times": {"this_property": ["Our DFT code, r²SCAN single point (24 atoms, 24 k-points): 12 s on 4 vCPUs (AMD EPYC).", "Our DFT code, HSE06 single point with band energies (24 atoms, 18 k-points, bands at 3 k-points): 68 s on 16 vCPUs (AMD EPYC).", "Our DFT code, r²SCAN single point with band energies (24 atoms, 64 k-points, bands at 4 k-points): 22 s on 4 vCPUs (AMD EPYC).", "Our DFT code, r²SCAN DFPT Γ-point phonons, permittivity and Born charges with their ground state (24 atoms, 24 k-points, further k-points of its own for the field's response): 68 s on 16 vCPUs (AMD EPYC).", "Our DFT code, r²SCAN DFPT Γ-point phonons with their ground state (24 atoms, 120 k-points): 2.3 min on 16 vCPUs (AMD EPYC).", "pydefect, finite-size charge corrections, 10 runs: 2 to 3 s each on 4 vCPUs, summing to 25 s.", "Its runs, timed or not, include those on the perfect crystal, and the semilocal search for the defect's structures."]}}